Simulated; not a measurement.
{"series": "XPS lines: interstitial H in a stack of Al₂O₃ on Al₀.₂₅Ga₀.₇₅N(0001), by its depth at interface 1, the Ga face, (0001), of Al₀.₂₅Ga₀.₇₅N under Al₂O₃", "what_changes": "its depth. The atom with the hole differs too, as each member says", "about": "These values are gathered from the members' own records, and the series may have further members that aren't given here. A pair of members is compared in the methods that have both. The methods disagree on it if two put it in opposite orders, each by more than any stated margin, and it's otherwise too close to tell if one is within that margin. Signs are counted likewise. A percentage is null where the mean size is within the margin. Agreement between methods doesn't show that they're right.", "quantities": [{"quantity": "the change that the defect makes in an atom's Al 2p binding energy, in eV, with the defect in charge −1", "methods_and_checks": ["XPS binding energies by ΔSCF in VASP 6.6.1, with plane waves to 420 eV and PAW potentials, in the screened hybrid HSE06, the meta-GGA r²SCAN and the GGA PBEsol, each self-consistent. A binding energy is the total energy with one core electron taken from one atom, less the ground state's, with the atoms held. The valence electrons relax about the hole. The hole is spherical and has no spin, and the other core electrons are frozen, so there are no multiplets, spin–orbit splittings, satellites or widths. The structures were relaxed beforehand in our DFT code's HSE06. The runs have the one k-point (¼, ¼, ¼). The electron leaves the cell, and the hole's periodic images are removed by this study's own solution of Komsa and Pasquarello's model, with the layers' calculated optical permittivities. That leaves a lone hole at its nearest interface, with the thick layer on each side going on for ever, and with any layer of under 8.5 Å between them as it is. No layer has free carriers. The defect has the lowest form that a search found near its site, from starts that were built by rule or proposed by learned potentials. It's named as it was built, and its bonds show what it became. Only a few of the added and near atoms have a hole. Most near ones were picked for a bond to an added atom or for the largest change of their potential in our DFT code, so they aren't typical. Each charge has the spin that a search for lower electronic states found in our DFT code, and keeps it with the hole. Of the charges that stayed at the defect, those given are up to three that HSE06 has lowest as the Fermi level crosses the gap of Al₀.₂₅Ga₀.₇₅N, with the one at its top, and the neutral one of a bare O vacancy. None under −4 was tried, and those over +4 only for some impurities and added protons. The defect's own images are removed by that model too, with static permittivities, and its cell is lined up with the clean stack at the far atoms. Each binding energy is calculated as a difference from the same line in a gas, and put on an absolute scale by the measured Al 2p at 79.33 eV in Al(C₅H₇O₂)₃ (as given in Schaaf, Lawrence Berkeley Laboratory preprint LBL-4176, 1975, on an old scale that is probably about 0.2 eV low). A shift uses no measured value. The valence edge of Al₀.₂₅Ga₀.₇₅N is its bulk's, at the layer's middle in the clean stack, in each functional's own bands, and a crystal's includes spin–orbit coupling. Its distance from this cell's last filled level is our DFT code's, with r²SCAN's for PBEsol. A measurement from the Fermi level is higher by that level's height over the edge. Against measurements, this study's HSE06 values (r²SCAN's at metals) were off on average by 0.32 eV (28.4%) in 55 shifts of atoms at interfaces or defects (with the right sign in 50 of the 51 of 0.3 eV or more), 0.33 eV (12.1%) in 16 shifts between layers (with the right sign in 16 of the 16 of 0.3 eV or more) and 0.42 eV (42% of a typical shift of 1 eV) in 38 lines counted from another element's or from a metal's Fermi level. Our marks are 25% with nine right signs in ten for each of the first two groups, and 0.5 eV for the third. By those, the first misses. Without GeO₂'s values, whose miss led us to change Ge's PAW file, the first group was 0.29 eV (26.6%) off, and the first misses. 49 more measured values have no calculated one. A measured peak's assignment to a bonding is itself often inferred, and some were measured on another shell, as Ga's and Ge's 3d. As a test of the frozen core, HSE06's shifts between gas molecules were set against all-electron ΔSCF in PySCF: Al 2p was, on average over 2 shifts, 0.15 eV (12%) off. Each value is one atom's, in one small model, and atoms of one bonding differ by a few tenths of an eV in a glass. The core is frozen but for the hole."], "members": [{"member": "interstitial H, 0.3 Å into the amorphous Al₂O₃ from interface 1: Al228, bonded to the added H, with bonds to four O and one H", "HSE06": -1.03, "r²SCAN": -1.02, "PBEsol": -0.97}, {"member": "interstitial H, 3.4 Å into the amorphous Al₂O₃ from interface 1: Al174, 2.5 Å from the defect's centre, with bonds to four O", "HSE06": -0.16, "r²SCAN": -0.15, "PBEsol": -0.15}, {"member": "interstitial H, 3.4 Å into the amorphous Al₂O₃ from interface 1: Al178, bonded to the added H, with bonds to three O and one H", "HSE06": -0.6, "r²SCAN": -0.6, "PBEsol": -0.58}, {"member": "interstitial H, 4.8 Å into the Al₀.₂₅Ga₀.₇₅N from interface 2: Al47, bonded to the added H, with bonds to four N and one H"}]}, {"quantity": "the change that the defect makes in an atom's Ga 2p binding energy, in eV, with the defect in charge −1", "methods_and_checks": ["XPS binding energies by ΔSCF in VASP 6.6.1, with plane waves to 420 eV and PAW potentials, in the screened hybrid HSE06, the meta-GGA r²SCAN and the GGA PBEsol, each self-consistent. A binding energy is the total energy with one core electron taken from one atom, less the ground state's, with the atoms held. The valence electrons relax about the hole. The hole is spherical and has no spin, and the other core electrons are frozen, so there are no multiplets, spin–orbit splittings, satellites or widths. The structures were relaxed beforehand in our DFT code's HSE06. The runs have the one k-point (¼, ¼, ¼). The electron leaves the cell, and the hole's periodic images are removed by this study's own solution of Komsa and Pasquarello's model, with the layers' calculated optical permittivities. That leaves a lone hole at its nearest interface, with the thick layer on each side going on for ever, and with any layer of under 8.5 Å between them as it is. No layer has free carriers. The defect has the lowest form that a search found near its site, from starts that were built by rule or proposed by learned potentials. It's named as it was built, and its bonds show what it became. Only a few of the added and near atoms have a hole. Most near ones were picked for a bond to an added atom or for the largest change of their potential in our DFT code, so they aren't typical. Each charge has the spin that a search for lower electronic states found in our DFT code, and keeps it with the hole. Of the charges that stayed at the defect, those given are up to three that HSE06 has lowest as the Fermi level crosses the gap of Al₀.₂₅Ga₀.₇₅N, with the one at its top, and the neutral one of a bare O vacancy. None under −4 was tried, and those over +4 only for some impurities and added protons. The defect's own images are removed by that model too, with static permittivities, and its cell is lined up with the clean stack at the far atoms. Each binding energy is calculated as a difference from the same line in a gas. A shift uses no measured value. The valence edge of Al₀.₂₅Ga₀.₇₅N is its bulk's, at the layer's middle in the clean stack, in each functional's own bands, and a crystal's includes spin–orbit coupling. Its distance from this cell's last filled level is our DFT code's, with r²SCAN's for PBEsol. A measurement from the Fermi level is higher by that level's height over the edge. Against measurements, this study's HSE06 values (r²SCAN's at metals) were off on average by 0.32 eV (28.4%) in 55 shifts of atoms at interfaces or defects (with the right sign in 50 of the 51 of 0.3 eV or more), 0.33 eV (12.1%) in 16 shifts between layers (with the right sign in 16 of the 16 of 0.3 eV or more) and 0.42 eV (42% of a typical shift of 1 eV) in 38 lines counted from another element's or from a metal's Fermi level. Our marks are 25% with nine right signs in ten for each of the first two groups, and 0.5 eV for the third. By those, the first misses. Without GeO₂'s values, whose miss led us to change Ge's PAW file, the first group was 0.29 eV (26.6%) off, and the first misses. 49 more measured values have no calculated one. A measured peak's assignment to a bonding is itself often inferred, and some were measured on another shell, as Ga's and Ge's 3d. Of the shifts in the first two groups, Ga's 6 were 0.39 eV (55%) off, too small. As a test of the frozen core, HSE06's shifts between gas molecules were set against all-electron ΔSCF in PySCF: Ga 2p was, on average over 2 shifts, 0.08 eV (5%) too large. Each value is one atom's, in one small model, and atoms of one bonding differ by a few tenths of an eV in a glass. The core is frozen but for the hole."], "members": [{"member": "interstitial H, 0.3 Å into the amorphous Al₂O₃ from interface 1: Ga140, bonded to the added H, with bonds to three N, one H and one O", "HSE06": -0.8, "r²SCAN": -0.81, "PBEsol": -0.79}, {"member": "interstitial H, 4.8 Å into the Al₀.₂₅Ga₀.₇₅N from interface 2: Ga46, 3.7 Å from the defect's centre, with bonds to four N"}]}, {"quantity": "the change that the defect makes in an atom's O 1s binding energy, in eV, with the defect in charge −1", "methods_and_checks": ["XPS binding energies by ΔSCF in VASP 6.6.1, with plane waves to 420 eV and PAW potentials, in the screened hybrid HSE06, the meta-GGA r²SCAN and the GGA PBEsol, each self-consistent. A binding energy is the total energy with one core electron taken from one atom, less the ground state's, with the atoms held. The valence electrons relax about the hole. The hole is spherical and has no spin, and the other core electrons are frozen, so there are no multiplets, spin–orbit splittings, satellites or widths. The structures were relaxed beforehand in our DFT code's HSE06. The runs have the one k-point (¼, ¼, ¼). The electron leaves the cell, and the hole's periodic images are removed by this study's own solution of Komsa and Pasquarello's model, with the layers' calculated optical permittivities. That leaves a lone hole at its nearest interface, with the thick layer on each side going on for ever, and with any layer of under 8.5 Å between them as it is. No layer has free carriers. The defect has the lowest form that a search found near its site, from starts that were built by rule or proposed by learned potentials. It's named as it was built, and its bonds show what it became. Only a few of the added and near atoms have a hole. Most near ones were picked for a bond to an added atom or for the largest change of their potential in our DFT code, so they aren't typical. Each charge has the spin that a search for lower electronic states found in our DFT code, and keeps it with the hole. Of the charges that stayed at the defect, those given are up to three that HSE06 has lowest as the Fermi level crosses the gap of Al₀.₂₅Ga₀.₇₅N, with the one at its top, and the neutral one of a bare O vacancy. None under −4 was tried, and those over +4 only for some impurities and added protons. The defect's own images are removed by that model too, with static permittivities, and its cell is lined up with the clean stack at the far atoms. Each binding energy is calculated as a difference from the same line in a gas, and put on an absolute scale by the measured O 1s at 539.9 eV in H₂O (as given in Huang, J. Chem. Theory Comput., 20, 7990, 2024). A shift uses no measured value. The valence edge of Al₀.₂₅Ga₀.₇₅N is its bulk's, at the layer's middle in the clean stack, in each functional's own bands, and a crystal's includes spin–orbit coupling. Its distance from this cell's last filled level is our DFT code's, with r²SCAN's for PBEsol. A measurement from the Fermi level is higher by that level's height over the edge. Against measurements, this study's HSE06 values (r²SCAN's at metals) were off on average by 0.32 eV (28.4%) in 55 shifts of atoms at interfaces or defects (with the right sign in 50 of the 51 of 0.3 eV or more), 0.33 eV (12.1%) in 16 shifts between layers (with the right sign in 16 of the 16 of 0.3 eV or more) and 0.42 eV (42% of a typical shift of 1 eV) in 38 lines counted from another element's or from a metal's Fermi level. Our marks are 25% with nine right signs in ten for each of the first two groups, and 0.5 eV for the third. By those, the first misses. Without GeO₂'s values, whose miss led us to change Ge's PAW file, the first group was 0.29 eV (26.6%) off, and the first misses. 49 more measured values have no calculated one. A measured peak's assignment to a bonding is itself often inferred, and some were measured on another shell, as Ga's and Ge's 3d. Of the shifts in the first two groups, O's 12 were 0.50 eV (32.1%) off. As a test of the frozen core, HSE06's shifts between gas molecules were set against all-electron ΔSCF in PySCF: O 1s was, on average over 15 shifts, 0.02 eV (1%) off. Each value is one atom's, in one small model, and atoms of one bonding differ by a few tenths of an eV in a glass. The core is frozen but for the hole."], "members": [{"member": "interstitial H, 0.3 Å into the amorphous Al₂O₃ from interface 1: O155, 2.3 Å from the defect's centre, with bonds to two Al and one Ga", "HSE06": -1.08, "r²SCAN": -1.07, "PBEsol": -1.02}, {"member": "interstitial H, 3.4 Å into the amorphous Al₂O₃ from interface 1: O217, 2.4 Å from the defect's centre, with bonds to two Al", "HSE06": -0.35, "r²SCAN": -0.35, "PBEsol": -0.32}], "agreement": {"margin": 0.1, "all methods": {"on_each_member's_sign": {"agree": 2, "disagree": 0}, "on_each_pair's_order": {"agree": 1, "disagree": 0}}, "r²SCAN against HSE06": {"on_each_member's_sign": {"agree": 2, "disagree": 0}, "on_each_pair's_order": {"agree": 1, "disagree": 0}, "mean_difference": 0.005, "mean_absolute_difference_as_percent_of_the_mean_size": 0.7, "mean_absolute_difference_in_changes_between_members_as_percent_of_their_mean_size": 1.4}, "PBEsol against HSE06": {"on_each_member's_sign": {"agree": 2, "disagree": 0}, "on_each_pair's_order": {"agree": 1, "disagree": 0}, "mean_difference": 0.045, "mean_absolute_difference_as_percent_of_the_mean_size": 6.3, "mean_absolute_difference_in_changes_between_members_as_percent_of_their_mean_size": 4.1}}}, {"quantity": "the change that the defect makes in an atom's Al 2p binding energy, in eV, with the defect in charge +1", "methods_and_checks": ["XPS binding energies by ΔSCF in VASP 6.6.1, with plane waves to 420 eV and PAW potentials, in the screened hybrid HSE06, the meta-GGA r²SCAN and the GGA PBEsol, each self-consistent. A binding energy is the total energy with one core electron taken from one atom, less the ground state's, with the atoms held. The valence electrons relax about the hole. The hole is spherical and has no spin, and the other core electrons are frozen, so there are no multiplets, spin–orbit splittings, satellites or widths. The structures were relaxed beforehand in our DFT code's HSE06. The runs have the one k-point (¼, ¼, ¼). The electron leaves the cell, and the hole's periodic images are removed by this study's own solution of Komsa and Pasquarello's model, with the layers' calculated optical permittivities. That leaves a lone hole at its nearest interface, with the thick layer on each side going on for ever, and with any layer of under 8.5 Å between them as it is. No layer has free carriers. The defect has the lowest form that a search found near its site, from starts that were built by rule or proposed by learned potentials. It's named as it was built, and its bonds show what it became. Only a few of the added and near atoms have a hole. Most near ones were picked for a bond to an added atom or for the largest change of their potential in our DFT code, so they aren't typical. Each charge has the spin that a search for lower electronic states found in our DFT code, and keeps it with the hole. Of the charges that stayed at the defect, those given are up to three that HSE06 has lowest as the Fermi level crosses the gap of Al₀.₂₅Ga₀.₇₅N, with the one at its top, and the neutral one of a bare O vacancy. None under −4 was tried, and those over +4 only for some impurities and added protons. The defect's own images are removed by that model too, with static permittivities, and its cell is lined up with the clean stack at the far atoms. Each binding energy is calculated as a difference from the same line in a gas, and put on an absolute scale by the measured Al 2p at 79.33 eV in Al(C₅H₇O₂)₃ (as given in Schaaf, Lawrence Berkeley Laboratory preprint LBL-4176, 1975, on an old scale that is probably about 0.2 eV low). A shift uses no measured value. The valence edge of Al₀.₂₅Ga₀.₇₅N is its bulk's, at the layer's middle in the clean stack, in each functional's own bands, and a crystal's includes spin–orbit coupling. Its distance from this cell's last filled level is our DFT code's, with r²SCAN's for PBEsol. A measurement from the Fermi level is higher by that level's height over the edge. Against measurements, this study's HSE06 values (r²SCAN's at metals) were off on average by 0.32 eV (28.4%) in 55 shifts of atoms at interfaces or defects (with the right sign in 50 of the 51 of 0.3 eV or more), 0.33 eV (12.1%) in 16 shifts between layers (with the right sign in 16 of the 16 of 0.3 eV or more) and 0.42 eV (42% of a typical shift of 1 eV) in 38 lines counted from another element's or from a metal's Fermi level. Our marks are 25% with nine right signs in ten for each of the first two groups, and 0.5 eV for the third. By those, the first misses. Without GeO₂'s values, whose miss led us to change Ge's PAW file, the first group was 0.29 eV (26.6%) off, and the first misses. 49 more measured values have no calculated one. A measured peak's assignment to a bonding is itself often inferred, and some were measured on another shell, as Ga's and Ge's 3d. As a test of the frozen core, HSE06's shifts between gas molecules were set against all-electron ΔSCF in PySCF: Al 2p was, on average over 2 shifts, 0.15 eV (12%) off. Each value is one atom's, in one small model, and atoms of one bonding differ by a few tenths of an eV in a glass. The core is frozen but for the hole."], "members": [{"member": "interstitial H, 0.7 Å into the amorphous Al₂O₃ from interface 1: Al228, 3.3 Å from the defect's centre, with bonds to five O", "note": "With the defect in charge +1, the stack's own bond Ga144–H159 has broken.", "HSE06": 0.28, "r²SCAN": 0.28, "PBEsol": 0.26}, {"member": "interstitial H, 4.9 Å into the amorphous Al₂O₃ from interface 2: Al174, 2.2 Å from the defect's centre, with bonds to four O", "HSE06": 1.22, "r²SCAN": 1.2, "PBEsol": 1.12}, {"member": "interstitial H, 4.9 Å into the amorphous Al₂O₃ from interface 2: Al178, 3.3 Å from the defect's centre, with bonds to four O", "HSE06": 0.39, "PBEsol": 0.36}, {"member": "interstitial H, 5.4 Å into the Al₀.₂₅Ga₀.₇₅N from interface 2: Al47, 3.7 Å from the defect's centre, with bonds to four N", "r²SCAN": 0.4}]}, {"quantity": "the change that the defect makes in an atom's Ga 2p binding energy, in eV, with the defect in charge +1", "methods_and_checks": ["XPS binding energies by ΔSCF in VASP 6.6.1, with plane waves to 420 eV and PAW potentials, in the screened hybrid HSE06, the meta-GGA r²SCAN and the GGA PBEsol, each self-consistent. A binding energy is the total energy with one core electron taken from one atom, less the ground state's, with the atoms held. The valence electrons relax about the hole. The hole is spherical and has no spin, and the other core electrons are frozen, so there are no multiplets, spin–orbit splittings, satellites or widths. The structures were relaxed beforehand in our DFT code's HSE06. The runs have the one k-point (¼, ¼, ¼). The electron leaves the cell, and the hole's periodic images are removed by this study's own solution of Komsa and Pasquarello's model, with the layers' calculated optical permittivities. That leaves a lone hole at its nearest interface, with the thick layer on each side going on for ever, and with any layer of under 8.5 Å between them as it is. No layer has free carriers. The defect has the lowest form that a search found near its site, from starts that were built by rule or proposed by learned potentials. It's named as it was built, and its bonds show what it became. Only a few of the added and near atoms have a hole. Most near ones were picked for a bond to an added atom or for the largest change of their potential in our DFT code, so they aren't typical. Each charge has the spin that a search for lower electronic states found in our DFT code, and keeps it with the hole. Of the charges that stayed at the defect, those given are up to three that HSE06 has lowest as the Fermi level crosses the gap of Al₀.₂₅Ga₀.₇₅N, with the one at its top, and the neutral one of a bare O vacancy. None under −4 was tried, and those over +4 only for some impurities and added protons. The defect's own images are removed by that model too, with static permittivities, and its cell is lined up with the clean stack at the far atoms. Each binding energy is calculated as a difference from the same line in a gas. A shift uses no measured value. The valence edge of Al₀.₂₅Ga₀.₇₅N is its bulk's, at the layer's middle in the clean stack, in each functional's own bands, and a crystal's includes spin–orbit coupling. Its distance from this cell's last filled level is our DFT code's, with r²SCAN's for PBEsol. A measurement from the Fermi level is higher by that level's height over the edge. Against measurements, this study's HSE06 values (r²SCAN's at metals) were off on average by 0.32 eV (28.4%) in 55 shifts of atoms at interfaces or defects (with the right sign in 50 of the 51 of 0.3 eV or more), 0.33 eV (12.1%) in 16 shifts between layers (with the right sign in 16 of the 16 of 0.3 eV or more) and 0.42 eV (42% of a typical shift of 1 eV) in 38 lines counted from another element's or from a metal's Fermi level. Our marks are 25% with nine right signs in ten for each of the first two groups, and 0.5 eV for the third. By those, the first misses. Without GeO₂'s values, whose miss led us to change Ge's PAW file, the first group was 0.29 eV (26.6%) off, and the first misses. 49 more measured values have no calculated one. A measured peak's assignment to a bonding is itself often inferred, and some were measured on another shell, as Ga's and Ge's 3d. Of the shifts in the first two groups, Ga's 6 were 0.39 eV (55%) off, too small. As a test of the frozen core, HSE06's shifts between gas molecules were set against all-electron ΔSCF in PySCF: Ga 2p was, on average over 2 shifts, 0.08 eV (5%) too large. Each value is one atom's, in one small model, and atoms of one bonding differ by a few tenths of an eV in a glass. The core is frozen but for the hole."], "members": [{"member": "interstitial H, 0.7 Å into the amorphous Al₂O₃ from interface 1: Ga140, 3.5 Å from the defect's centre, with bonds to three N and one O", "note": "With the defect in charge +1, the stack's own bond Ga144–H159 has broken.", "HSE06": 0.4, "r²SCAN": 0.39, "PBEsol": 0.37}, {"member": "interstitial H, 5.4 Å into the Al₀.₂₅Ga₀.₇₅N from interface 2: Ga46, bonded to the added H, with bonds to three N and one H"}]}, {"quantity": "the change that the defect makes in an atom's O 1s binding energy, in eV, with the defect in charge +1", "methods_and_checks": ["XPS binding energies by ΔSCF in VASP 6.6.1, with plane waves to 420 eV and PAW potentials, in the screened hybrid HSE06, the meta-GGA r²SCAN and the GGA PBEsol, each self-consistent. A binding energy is the total energy with one core electron taken from one atom, less the ground state's, with the atoms held. The valence electrons relax about the hole. The hole is spherical and has no spin, and the other core electrons are frozen, so there are no multiplets, spin–orbit splittings, satellites or widths. The structures were relaxed beforehand in our DFT code's HSE06. The runs have the one k-point (¼, ¼, ¼). The electron leaves the cell, and the hole's periodic images are removed by this study's own solution of Komsa and Pasquarello's model, with the layers' calculated optical permittivities. That leaves a lone hole at its nearest interface, with the thick layer on each side going on for ever, and with any layer of under 8.5 Å between them as it is. No layer has free carriers. The defect has the lowest form that a search found near its site, from starts that were built by rule or proposed by learned potentials. It's named as it was built, and its bonds show what it became. Only a few of the added and near atoms have a hole. Most near ones were picked for a bond to an added atom or for the largest change of their potential in our DFT code, so they aren't typical. Each charge has the spin that a search for lower electronic states found in our DFT code, and keeps it with the hole. Of the charges that stayed at the defect, those given are up to three that HSE06 has lowest as the Fermi level crosses the gap of Al₀.₂₅Ga₀.₇₅N, with the one at its top, and the neutral one of a bare O vacancy. None under −4 was tried, and those over +4 only for some impurities and added protons. The defect's own images are removed by that model too, with static permittivities, and its cell is lined up with the clean stack at the far atoms. Each binding energy is calculated as a difference from the same line in a gas, and put on an absolute scale by the measured O 1s at 539.9 eV in H₂O (as given in Huang, J. Chem. Theory Comput., 20, 7990, 2024). A shift uses no measured value. The valence edge of Al₀.₂₅Ga₀.₇₅N is its bulk's, at the layer's middle in the clean stack, in each functional's own bands, and a crystal's includes spin–orbit coupling. Its distance from this cell's last filled level is our DFT code's, with r²SCAN's for PBEsol. A measurement from the Fermi level is higher by that level's height over the edge. Against measurements, this study's HSE06 values (r²SCAN's at metals) were off on average by 0.32 eV (28.4%) in 55 shifts of atoms at interfaces or defects (with the right sign in 50 of the 51 of 0.3 eV or more), 0.33 eV (12.1%) in 16 shifts between layers (with the right sign in 16 of the 16 of 0.3 eV or more) and 0.42 eV (42% of a typical shift of 1 eV) in 38 lines counted from another element's or from a metal's Fermi level. Our marks are 25% with nine right signs in ten for each of the first two groups, and 0.5 eV for the third. By those, the first misses. Without GeO₂'s values, whose miss led us to change Ge's PAW file, the first group was 0.29 eV (26.6%) off, and the first misses. 49 more measured values have no calculated one. A measured peak's assignment to a bonding is itself often inferred, and some were measured on another shell, as Ga's and Ge's 3d. Of the shifts in the first two groups, O's 12 were 0.50 eV (32.1%) off. As a test of the frozen core, HSE06's shifts between gas molecules were set against all-electron ΔSCF in PySCF: O 1s was, on average over 15 shifts, 0.02 eV (1%) off. Each value is one atom's, in one small model, and atoms of one bonding differ by a few tenths of an eV in a glass. The core is frozen but for the hole."], "members": [{"member": "interstitial H, 0.7 Å into the amorphous Al₂O₃ from interface 1: O155, 3.7 Å from the defect's centre, with bonds to two Al and one Ga", "note": "With the defect in charge +1, the stack's own bond Ga144–H159 has broken.", "HSE06": 0.32, "r²SCAN": 0.31, "PBEsol": 0.3}, {"member": "interstitial H, 4.9 Å into the amorphous Al₂O₃ from interface 2: O217, bonded to the added H, with bonds to two Al and one H", "HSE06": 3.16, "r²SCAN": 3.12, "PBEsol": 2.94}], "agreement": {"margin": 0.1, "all methods": {"on_each_member's_sign": {"agree": 2, "disagree": 0}, "on_each_pair's_order": {"agree": 1, "disagree": 0}}, "r²SCAN against HSE06": {"on_each_member's_sign": {"agree": 2, "disagree": 0}, "on_each_pair's_order": {"agree": 1, "disagree": 0}, "mean_difference": -0.025, "mean_absolute_difference_as_percent_of_the_mean_size": 1.4, "mean_absolute_difference_in_changes_between_members_as_percent_of_their_mean_size": 1.1}, "PBEsol against HSE06": {"on_each_member's_sign": {"agree": 2, "disagree": 0}, "on_each_pair's_order": {"agree": 1, "disagree": 0}, "mean_difference": -0.12, "mean_absolute_difference_as_percent_of_the_mean_size": 6.9, "mean_absolute_difference_in_changes_between_members_as_percent_of_their_mean_size": 7.0}}}]}